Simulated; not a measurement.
{"formula": "Ba2Ca2SbAsO", "space_group": "I4mm", "property": "dielectric response", "method": {"name": "r²SCAN perturbation theory for the field, and r²SCAN+rVV10 finite displacements for the vibrations, at 0 K", "program": "dft", "known_error": "In our tests against measurements, in r²SCAN, electronic permittivities of main-group and closed-shell compounds were typically 4% too high (65 crystals), and static ones under 20 were 4% off (85, mostly measured at room temperature)."}, "notes": ["In our tests on crystals that have gaps under 1.5 eV and no Pb or Bi, the electronic permittivity was up to 40% off.", "The indices and the reflectance, at normal incidence, hold well below the gap and above the vibrations, and the polarisability is by Clausius and Mossotti's relation. A single permittivity is a mean over directions, and the single index and the reflectance follow from the mean electronic permittivity. The principal indices are listed lowest first, and the birefringence is their spread.", "Tensors have x along a and y in the plane of a and b, and a Born tensor is that of the atom at its site's listed position, with a row for each direction of the field. An element's sites are numbered in the structure's order.", "The listed frequencies are harmonic, at Γ and transverse, with each degenerate set given once. Stability away from Γ wasn't calculated.", "The static permittivity is for a cell that keeps its shape, so it leaves out any part from a piezoelectric strain.", "The values leave out spin–orbit coupling.", "The remaining notes are on the crystal's structure and ground state.", "Without spin–orbit coupling, a narrow gap in r²SCAN+rVV10 of a compound of Sb, Te, Hg or Tl can be too wide as well as too narrow.", "With spin–orbit coupling a gap in r²SCAN+rVV10 is usually too narrow, so it needn't be nearer the real one than the gap without."], "caution": "Some of these results are doubtful; see the notes after them.", "structure": {"cell": {"a": 4.783, "c": 17.33}, "sites": [["Ba", "2a", 0, 0, 0], ["Ba", "2a", 0, 0, 0.3365], ["Ca", "4b", 0, 0.5, 0.1602], ["Sb", "2a", 0, 0, 0.7908], ["As", "2a", 0, 0, 0.5398], ["O", "2a", 0, 0, 0.1581]], "relaxed_in": "r²SCAN+rVV10", "starting_structure": "a calculated one from the Open Quantum Materials Database"}, "values": {"static_permittivity": 19.9, "electronic_permittivity": 7.78, "ionic_permittivity": 12.2, "refractive_index": 2.79, "principal_refractive_indices": [2.598, 2.879, 2.879], "birefringence": 0.281, "reflectance_below_the_gap": 0.223, "electronic_polarisability_Å3_per_formula_unit": 32.8, "static_permittivity_tensor": [[20.2, 0, 0], [0, 20.2, 0], [0, 0, 19.4]], "electronic_permittivity_tensor": [[8.29, 0, 0], [0, 8.29, 0], [0, 0, 6.75]], "born_charges_e": [{"site": "Ba1", "mean": 2.66, "tensor": [[2.73, 0, 0], [0, 2.73, 0], [0, 0, 2.5]]}, {"site": "Ba2", "mean": 2.57, "tensor": [[2.75, 0, 0], [0, 2.75, 0], [0, 0, 2.2]]}, {"site": "Ca", "mean": 2.25, "tensor": [[2.71, 0, 0], [0, 1.98, 0], [0, 0, 2.07]]}, {"site": "Sb", "mean": -3.25, "tensor": [[-3.46, 0, 0], [0, -3.46, 0], [0, 0, -2.85]]}, {"site": "As", "mean": -3.38, "tensor": [[-3.49, 0, 0], [0, -3.49, 0], [0, 0, -3.14]]}, {"site": "O", "mean": -3.1, "tensor": [[-3.22, 0, 0], [0, -3.22, 0], [0, 0, -2.86]]}], "infrared_active_frequencies_cm-1": [64, 76, 94, 106, 116, 134, 134, 168, 233, 288, 302], "permittivity_that_each_adds": [0.25, 2.29, 2.71, 1.06, 0.01, 3.43, 0.27, 0.01, 0.02, 1.53, 0.58], "other_optical_frequencies_cm-1": [152], "highest_polar_longitudinal_frequency_cm-1": 343}, "ground_state": {"method": "r²SCAN+rVV10", "program": "dft", "energy_above_hull_meV_per_atom": 8, "magnetic_order": "none"}, "notes_on_the_results": {"notes": ["The least direct gap is only 0.70 eV in r²SCAN+rVV10, whose gaps are usually too narrow, so the electronic permittivity and the figures that grow with it may be too large. In our tests r²SCAN's ε∞ was 7% above measurement in GaAs, but 29% in Cu₂O, whose band edge has d states.", "Of the 12.2 that the ions add to the mean permittivity, 3.43 comes from the vibration at 134 cm⁻¹ (kinetic energy 59% Ca, 19% As and 18% Sb), 2.71 from that at 94 cm⁻¹ (41% Ba, 38% As and 18% Ca) and 2.29 from that at 76 cm⁻¹ (76% Ba). The lowest vibration that adds 0.1 or more is at 64 cm⁻¹ (70% Ba and 22% Sb), and adds 0.25. The polar vibrations' mean frequency, weighted by what each adds and taken over inverse squares, is 106 cm⁻¹.", "The lowest optical vibration's kinetic energy is 70% Ba and 22% Sb, and the highest one's 63% O and 35% Ca."]}, "run_times": {"this_property": ["r²SCAN+rVV10 finite-difference Γ-point phonons with their ground state (7 atoms, 243 k-points): 62 s on 16 vCPUs (AMD EPYC).", "r²SCAN DFPT permittivity and Born charges with their ground state (7 atoms, 243 k-points, further k-points of its own for the field's response): 41 s on 16 vCPUs (AMD EPYC).", "Together these used 27 vCPU-minutes."]}}